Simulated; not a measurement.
{"formula": "BiCu2O4", "space_group": "I4_1/a", "property": "refractive index and optical absorption", "method": {"name": "r²SCAN by independent particles, moved to HSE06's gap, without excitons, local fields, phonons or spin–orbit coupling", "program": "dft", "known_error": "We have no test on magnets, and in our tests on 54 other crystals with direct gaps over 1.2 eV, it missed the refractive index measured below the gap by 3% on average."}, "notes": ["Spin–orbit coupling, which is left out, may change the gap and this spectrum.", "The onsets share the error of HSE06's gap. In our tests on nine magnetic oxides of copper, HSE06's gap was always wider than the measured one, by 1.4 eV on average.", "Coordinates of k are in the reciprocal axes of the conventional cell.", "The remaining notes are on the crystal's structure and ground state.", "The ground state's two gaps alone don't show whether spin–orbit coupling has inverted the bands.", "r²SCAN can choose the wrong magnetic order, or give one to a crystal that really has none."], "caution": "Some of these results are doubtful; see the notes after them.", "values": {"refractive_index_at_long_wavelengths": 3.13, "electronic_permittivity": 9.77, "refractive_index_at_589_nm": 3.45, "refractive_index_at_589_nm_by_polarisation": {"across c": 3.23, "along c": 3.87}, "birefringence_at_long_wavelengths": 0.675, "birefringence_at_589_nm": 0.731, "abbe_number": null, "onset_of_direct_absorption_at_1_per_μm_eV": 1.53, "onset_above_band_gap_eV": 0.05, "onset_of_direct_absorption_at_10_per_μm_eV": 1.63, "direct_absorption_at_589_nm_per_μm": 39, "efficiency_of_an_ideal_solar_cell_0.5_μm_thick_by_direct_absorption_percent": 30.5}, "structure": {"origin_choice": 2, "cell": {"a": 5.782, "c": 9.705}, "sites": [["Bi", "4a", 0, 0.25, 0.125], ["Cu", "8d", 0, 0, 0.5], ["O", "16f", 0.1434, 0.0293, 0.3254]], "relaxed_in": "r²SCAN", "starting_structure": "a calculated one, made by putting other elements into a structure from the Materials Project or the Crystallography Open Database and relaxing it with the learned potential PET-OMat"}, "ground_state": {"method": "r²SCAN", "program": "dft", "energy_above_hull_meV_per_atom": 0, "magnetic_order": "antiferromagnetic"}, "notes_on_the_results": {"notes": ["Every transition is moved up by 1.16 eV, which makes the least direct gap 1.51 eV, as in HSE06. The band gap in HSE06 is 1.48 eV, and without phonons nothing is absorbed between the two.", "The transition across r²SCAN's least direct gap, at the zone-boundary point k = (0.5, 0, 0.5), is forbidden or nearly so: its Kane energy 2|p|²/m is under 0.01 eV. No transition at that point up to 3.0 eV higher has a mean Kane energy of 1 eV.", "The polarisations' onsets lie close together: their spread, from where one reaches 1 per μm to where all do, is 0.03 eV.", "Up to 9 eV, the mean ε₂, smoothed, has peaks of 11 at 2.1 eV, 8.8 at 3.9 eV and 6.8 at 7.2 eV.", "Light of 589 nm lies above the direct gap, so the index there is the real part of a complex one, which we haven't tested and which can change fast with the wavelength. The mean index doesn't rise from 656 nm to 486, where it is 3.62 and 2.19, so it has no Abbe number.", "Sunlight (AM1.5G) offers 29.6 mA/cm² above the band gap of 1.48 eV, of which a film 500 nm thick on a mirror, with no reflection at its front, absorbs 28.0. With only the radiative loss of a perfect absorber with that gap, a film's efficiency would be 30.5%. That is as uncertain as the absorption near the edge.", "The shift exceeds the gap that it corrects, so the strength of the absorption near the edge is uncertain. Where that absorption is strong, the index is uncertain too, even at long wavelengths. In a magnet one shift for all transitions is crude, and those within an ion's own shell, which colour many such crystals, are missing. Its magnetic order, with its orbitals, has less symmetry than the given structure, and so adds to any difference between polarisations. Domains, or warmth, would average that part out. With Bi, spin–orbit coupling could lower the edge by as much as 1.2 eV. If p, d or f levels of Bi form a band edge, spin–orbit coupling mixes them, which can brighten a weak or forbidden transition, though not one that parity forbids.", "The order of its spins splits polarisations that the given structure makes alike, so the spread of the onsets is unsure, and the birefringence may owe something to that order.", "The remaining notes are on the crystal's structure and ground state.", "In its magnetic order, a distortion strains the crystal by up to 1.6% and shifts atoms by up to 0.05 Å, which is averaged out in the structure that is given.", "Without a U, the gap in r²SCAN of a compound with moments on an open d shell can be several times too narrow."]}, "run_times": {"this_property": ["HSE06 single point with band energies (14 atoms, 48 k-points, bands at 5 k-points, spin-polarised): 3.0 min on 16 vCPUs (AMD EPYC).", "r²SCAN single point with independent-particle optics, 2 runs (14 atoms, 245 k-points, spin-polarised): 78 s (1 k-point for the optics, 17 empty bands) and 23 min (38 empty bands) on 16 vCPUs.", "Together these used 7.2 vCPU-hours."]}}